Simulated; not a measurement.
{"formula": "BaSr4Fe5O15", "space_group": "P4/mmm", "property": "magnetic moments under pressure", "method": {"name": "r²SCAN+U (U = 2.5 eV on Fe), from cells of slightly less and more volume with the shape and atoms relaxed, at 0 K", "program": "dft", "known_error": "In our tests of r²SCAN on three strongly magnetic metals, the net moment's fall with pressure was within 12% of the measured one in two of them, but three times too small in YFe₂, and in 29 crystals whose d ln m/d ln V was 1 or more, another meta-GGA found no magnetic order in half, and typically differed by a factor of two in the rest."}, "notes": ["The remaining notes are on the crystal's structure and ground state.", "r²SCAN+U can choose the wrong magnetic order, or give one to a crystal that really has none."], "caution": "The crystal's structure or ground state is in some doubt; see the notes after the results.", "values": {"log_moment_slope_with_log_volume": 0.26, "hydrostatic_bulk_modulus_GPa": 161}, "structure": {"cell": {"a": 3.871, "c": 19.375}, "sites": [["Ba", "1a", 0, 0, 0], ["Sr", "2g", 0, 0, 0.203], ["Sr", "2g", 0, 0, 0.401], ["Fe", "1d", 0.5, 0.5, 0.5], ["Fe", "2h", 0.5, 0.5, 0.1034], ["Fe", "2h", 0.5, 0.5, 0.302], ["O", "1c", 0.5, 0.5, 0], ["O", "2e", 0, 0.5, 0.5], ["O", "2h", 0.5, 0.5, 0.2038], ["O", "2h", 0.5, 0.5, 0.4011], ["O", "4i", 0, 0.5, 0.1057], ["O", "4i", 0, 0.5, 0.3025]], "relaxed_in": "r²SCAN+U (U = 2.5 eV on Fe)", "starting_structure": "a calculated one from the Materials Project"}, "ground_state": {"method": "r²SCAN+U", "program": "dft", "energy_above_hull_meV_per_atom": 11, "magnetic_order": "ferromagnetic"}, "notes_on_the_results": {"notes": ["With 2% less and more volume (steps of 0.02 in ln V), and the shape and atoms relaxed, in the same magnetic order, the pressure changes by +3.37 and −3.07 GPa, which is a bulk modulus of 161 GPa. Each 1% of volume changes a by 0.33% and c by 0.34%.", "The integral of the spin density's size, which is 0.86 μB per atom, changes by −0.50% when squeezed and by +0.52% when stretched, so d ln m/d ln V is 0.26. The net moment changes by 0.000 and +0.003 μB per formula unit.", "The remaining notes are on the crystal's structure and ground state.", "The Fe ions lie on a symmetry axis and, by a rough count from the net moment, may have their d level partly filled, and no run started from a Jahn–Teller distortion that alternates from ion to ion. So r²SCAN+U could have missed a gap that needs such a distortion, or an order of the orbitals or charges.", "The crystal comes out as a metal with its U, which suits insulators: a U favours moments, and an order of charges or orbitals that would open a gap can be missed."]}, "run_times": {"this_property": ["r²SCAN+U relaxation in a fixed cell, 5 runs (25 atoms, 324 k-points, spin-polarised): from 41 s (3 steps) to 84 s (2 steps) on 16 vCPUs, summing to 4.9 min."]}}